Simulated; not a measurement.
{"property": "binding energies and charge levels of a defect pair", "host": "silicon", "formula": "Si", "space_group": "Fd-3m", "defect": "Ge on a site of Si next to an interstitial Cr", "symbol": "Ge_Si–Cr_i", "method": "The defects' values and the gaps are calculated by DFT, and not measured. The main ones are the hybrid HSE06's, with r²SCAN's beside them where those were obtained. The program is the DFT code, a plane-wave PAW code, at 420 eV, with one mean-value k-point in each supercell. In every functional the cell is held at r²SCAN's lattice, and the host's sites and the distances between them are r²SCAN's. At each charge r²SCAN relaxed many starts in the small cell (sites, bonds made or broken, spins and random moves), and the best of those in the main cell. HSE06 then relaxed the best few at the charges that might be stable, with further starts where a carrier might settle on one atom. In the main cell the lowest states' energies add r²SCAN's change from that k-point to a 2×2×2 mesh. Charged cells have Kumagai and Oba's correction (Phys. Rev. B 89, 195205), by our own code, with the static permittivity. Band edges are the perfect crystal's in the same functional, a hybrid's from a coarse mesh plus r²SCAN's change to a fine one, and they aren't shifted to the measured gap. As a check of the size, r²SCAN's lowest structures were relaxed again in the large cell. There is no spin–orbit coupling, dispersion term or vibrational energy. Each run's spin is collinear and fixed. Open shells with no net spin were tried only on dangling bonds in a covalent crystal, or where some moments had turned over by themselves. Holes on separate anions were mostly tried only with parallel spins, so their net spin is undecided.", "known_error": "Against 60 measured levels of pairs, most of them in Si and none a deep one in an oxide, this method's HSE06 missed by 0.09 eV on average and by at most 0.42, so close levels or spins may be in the wrong order, and 14 of the 60 came out metastable or at or beyond a band's edge. Against 18 measured binding energies HSE06 missed by 0.21 eV on average and by at most 0.74, nearly always binding too strongly. Other functionals' values weren't checked against measurements. Levels in wide-gap oxides and nitrides are probably less sure, since they move with the share of exact exchange. The large cell moved about 95% of r²SCAN's levels and bindings by 0.09 eV or less, though it tends to move a layered host's further. Searching 61 defects again, with three times the random moves, found a lower state in HSE06 for 5 of them, by 0.2 to 0.5 eV, and at 7 of 183 stable charges.", "definitions": "The two parts are nearest neighbours of their kinds of site, and an interstitial lies beside its partner or on an atom beside it. A binding energy is the separate parts' energy less the pair's, so it's positive where they attract. At a fixed charge the parts share it in the cheapest way that their counted states allow, which may leave a hole (h⁺) or an electron (e⁻) to the crystal. At a given Fermi level each has its own stable charge, and electrons come and go at that level. A neutral defect is the lowest of its neutral state and its charged ones with their carriers given to the crystal, at the band's edge or self-trapped. Each charge has the lowest sites, shape and spin that were found for it, so a level may join states on unlike sites. Levels are thermodynamic. Stable charges, structures and unlabelled values are HSE06's. A level at or just beyond an edge is of a localised state, and may lie inside the real gap, above all where HSE06's is too narrow. Another functional's values are for the same charges, from its own valence band, and may lie outside its own gap. They're left out where no such state was obtained in it, or its lowest isn't counted. A state isn't counted if a carrier has over 30% of its weight spread on the far half of the atoms, so shallow, hydrogen-like levels are missing, and such a donor or acceptor shows as charged across the gap. Nor is one in which the host breaks down at an extreme charge, by joining its anions with more holes than the parts bring or by further atoms leaving their sites, though most that have a milder charge's shape do count, as do most pairs with v_O at +2. Such states weren't searched in full. A state's energy is its cell's less the perfect cell's, with its electrons exchanged at the valence band's top and no reservoir for its atoms. Its nearest atoms are in Å from its middle. An atom's moment is the spin in its share of the cell, which can be a neighbour's dangling bond's. A small v is a vacancy.", "notes_with_values_in_HSE06_unless_they_name_another_method": [], "band_gap_eV": {"HSE06": 1.14, "r2SCAN": 0.77}, "binding_energies": {"at_fixed_charge": [{"reaction": "Ge_Si(0) + Cr_i(+1) → Ge_Si–Cr_i(+1)", "binding_eV": {"HSE06": -0.01, "r2SCAN": -0.03, "r2SCAN_in_the_large_cell": -0.03}}], "by_fermi_level_in_HSE06": [{"fermi_level": "the valence band's top", "reaction": "Ge_Si(0) + Cr_i(+1) → Ge_Si–Cr_i(+1)", "binding_eV": {"HSE06": -0.01}}, {"fermi_level": "mid-gap", "reaction": "Ge_Si(0) + Cr_i(+1) → Ge_Si–Cr_i(+1)", "binding_eV": {"HSE06": -0.01}}, {"fermi_level": "the conduction band's bottom", "reaction": "Ge_Si(0) + Cr_i(+1) → Ge_Si–Cr_i(+1)", "binding_eV": {"HSE06": -0.01}}], "between_neutral_defects_in_HSE06": {"binding_eV": {"HSE06": -0.02}, "with_their_carriers_in_the_crystal": ["Ge_Si–Cr_i(+1)"]}}, "stable_charges_in_HSE06": [1], "charge_transition_levels": [], "parts_alone": {"Ge_Si": {"stable_charges_in_HSE06": [0], "charge_transition_levels": []}, "Cr_i": {"stable_charges_in_HSE06": [1], "charge_transition_levels": []}}, "states": [{"method": "HSE06, with r²SCAN's change to the finer mesh in its energy", "charge": 2, "stable_for_fermi_levels_eV": null, "net_spin_μB": 4, "structure": "One Ge lies on a 4-fold site of Si, with 4 Si at 2.40 to 2.48 Å and 1 Cr at 2.74 Å. One Cr lies between the sites, with 9 Si at 2.48 to 2.78 Å and 1 Ge at 2.74 Å. Those two atoms are 2.74 Å apart. Its largest moments, in μB, are 3.61 on Cr.", "energy_eV": {"HSE06": -7034.983}, "of_which_Kumagai_Oba_correction_eV": 0.557}, {"method": "HSE06, with r²SCAN's change to the finer mesh in its energy", "charge": 1, "stable_for_fermi_levels_eV": [0.0, 1.14], "net_spin_μB": 5, "structure": "One Ge lies on a 4-fold site of Si, with 4 Si at 2.39 to 2.47 Å and 1 Cr at 2.78 Å. One Cr lies between the sites, with 9 Si at 2.47 to 2.76 Å and 1 Ge at 2.78 Å. Those two atoms are 2.78 Å apart. Its largest moments, in μB, are 3.98 on Cr.", "energy_eV": {"HSE06": -7035.297}, "of_which_Kumagai_Oba_correction_eV": 0.18, "nearest_atoms": ["Ge 0.00 -1.39 0.00", "Cr 0.00 1.39 0.00", "Si -1.40 -2.74 -1.40", "Si 1.40 -2.74 1.40", "Si -1.45 -0.02 1.45", "Si 1.45 -0.02 -1.45", "Si 1.43 2.81 1.43", "Si -1.43 2.81 -1.43", "Si 0.00 4.13 0.00", "Si 0.00 1.39 2.76", "Si -2.76 1.39 0.00", "Si 2.76 1.39 0.00", "Si 0.00 1.39 -2.76"], "next_state_found": {"method": "HSE06, with r²SCAN's change to the finer mesh in its energy", "higher_by_eV": {"HSE06": 0.03}, "net_spin_μB": 5, "structure": "One Ge lies on a 4-fold site of Si, with 4 Si at 2.37 to 2.46 Å and 1 Cr at 2.53 Å. One Cr lies between the sites, with 9 Si at 2.47 to 2.79 Å and 1 Ge at 2.53 Å. Those two atoms are 2.53 Å apart. Its largest moments, in μB, are 3.98 on Cr, 0.10 on Si, 0.10 on Si and 0.10 on Si."}}, {"method": "HSE06, with r²SCAN's change to the finer mesh in its energy", "charge": 0, "stable_for_fermi_levels_eV": null, "net_spin_μB": 4, "structure": "One Cr lies between the sites, with 9 Si at 2.47 to 2.80 Å and 1 Ge at 2.51 Å. One Ge lies on a 4-fold site of Si, with 4 Si at 2.36 to 2.47 Å and 1 Cr at 2.51 Å. Those two atoms are 2.51 Å apart. Its largest moments, in μB, are 3.90 on Cr.", "energy_eV": {"HSE06": -7034.144}, "of_which_Kumagai_Oba_correction_eV": 0}], "search": {"charges_tried": [-3, -2, -1, 0, 1, 2, 3], "r2SCAN_relaxations_in_the_small_cell": 342, "r2SCAN_relaxations_in_the_main_cell": 28, "HSE06_relaxations": 9}, "host_crystal": {"lattice": "relaxed in r²SCAN", "primitive_cell_Å": ["0.0000 2.7221 -2.7221", "-2.7221 -2.7221 0.0000", "0.0000 2.7221 2.7221"], "atoms_Å": ["Si -2.0415 0.6805 -2.0416", "Si -0.6805 2.0416 2.0416"], "static_permittivity_in_r2SCAN_xx_yy_zz": [11.7, 11.7, 11.7], "supercells": {"small": {"atoms": 64, "nearest_image_Å": 10.9}, "main": {"atoms": 216, "nearest_image_Å": 16.3, "matrix": [[-3, -6, -3], [-3, 0, 3], [-3, 0, -3]], "k_point": [0.23, -0.23, -0.25]}, "large": {"atoms": 512, "nearest_image_Å": 21.8}}}, "run_times": ["search of many r²SCAN relaxations, four at a time, in the small cell, 10 runs (64 to 65 atoms): 567 to 2,124 s each on 16 vCPUs (AMD EPYC, Intel Xeon).", "r²SCAN relaxation, in the main cell, 29 runs: 70 to 1,398 s each on 8 vCPUs (AMD EPYC, Intel Xeon).", "HSE06 band edges, in the primitive cell (2 atoms): 7 s on 32 vCPUs (AMD EPYC).", "r²SCAN band edges, in the primitive cell, 2 runs (2 atoms): 6 to 14 s each on 32 vCPUs (AMD EPYC).", "HSE06 relaxation, in the main cell, 10 runs: 7 to 34 s each on one H100.", "r²SCAN single point, in the main cell on 2×2×2 k-points, 18 runs: 87 to 323 s each on 16 vCPUs (AMD EPYC, Intel Xeon).", "r²SCAN single point, in the main cell, 8 runs: 139 to 176 s each on 8 vCPUs (AMD EPYC, Intel Xeon).", "r²SCAN relaxation, in the large cell: 113 s on 32 vCPUs (AMD EPYC).", "r²SCAN relaxation, in the large cell, 3 runs: 15 to 20 s each on one H100."]}